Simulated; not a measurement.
{"formula": "Mg3Hf5", "space_group": "Pmm2", "property": "orbital make-up of the electronic states", "method": {"name": "r²SCAN, with Löwdin's projections of the states", "program": "our DFT code", "known_error": "In our tests on 61 crystals, our DFT code and VASP agreed within 0.05 eV on a centre and 1 point on a share nine times in ten, but another choice of orbitals often changes a share by 10 to 60% of itself, and typically moves a centre by 0.1 eV, or by 0.3 for an early metal's d and 0.7 for a metal's p."}, "notes": ["Our DFT code projects the states on free atoms' orbitals, made orthogonal by Löwdin's method, and our own script averages over energy, so counts and shares are approximate.", "A shell's centre is the mean energy of the middle 80% of its filled states, over all its element's atoms, and its marks are the means around their 10% and 90% points. Its count includes its share of the bonds, so a formally empty shell has one too.", "Energies are from the Fermi level, and states are counted down to −17 eV. A shell may have gaps between its marks, so its centre is a mean and needn't be a level. Weight in a distant band can pull a mark far out, and the centre too.", "Densities of states are of both spins, and are converged to about 5%, except beside narrow peaks and in dips. Those at the Fermi level are averaged over about 0.1 eV, so beside a steep edge they take in its tail.", "The rest of the states lies in shells that aren't named, such as most elements' outer s, or in no orbital, as between the atoms. Most metals' empty p shells aren't projected on, so their neighbours' counts and shares take in part of that weight.", "These states are calculated without spin–orbit coupling, which would split Hf 5d."], "values": {"filled_shells": {"Hf 5d": {"electrons_per_atom": 3.2, "centre_eV": -1.63, "lower_mark_eV": -3.3, "upper_mark_eV": -0.3}}, "states_at_the_fermi_level_per_eV_per_atom": 0.65, "mean_states_per_eV_per_atom_in_ranges_from_the_fermi_level": {"−1.5 to 0 eV": 0.84, "−0.3 to 0 eV": 0.72, "0 to 0.3 eV": 0.79, "0 to 1.5 eV": 0.9}, "shares_at_the_fermi_level_percent": {"Hf 5d": 80, "the rest": 20}, "states_at_the_fermi_level_per_eV_per_atom_of_its_element": {"Hf 5d": 0.84}}, "structure": {"cell": {"a": 3.17, "b": 6.341, "c": 8.844}, "sites": [["Mg", "1a", 0, 0, 0], ["Mg", "2h", 0.5, 0.2529, 0.2439], ["Hf", "1a", 0, 0, 0.5007], ["Hf", "1b", 0, 0.5, 0.5058], ["Hf", "1b", 0, 0.5, 0.9873], ["Hf", "2h", 0.5, 0.2582, 0.7443]], "relaxed_in": "r²SCAN", "starting_structure": "a calculated one from the Alexandria database"}, "ground_state": {"method": "r²SCAN", "program": "our DFT code", "energy_above_hull_meV_per_atom": 69, "magnetic_order": "none"}, "notes_on_the_results": {"notes": ["Within 1.5 eV of the Fermi level the density of states, per eV and atom and averaged over about 0.1 eV, is highest (1.21) at −1.10 eV. It stays above half of that from −2.93 to −0.73 eV, which reaches beyond those 1.5 eV. Within 1.5 eV of the Fermi level it is lowest (0.51) at −0.60 eV."]}, "run_times": {"this_property": ["Our DFT code, r²SCAN single point with density of states (8 atoms, 264 k-points, 1,848-point k-mesh for the density of states): 47 s on 16 vCPUs (AMD EPYC)."]}}